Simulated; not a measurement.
{"material": "amorphous SiO₂/largely crystalline HfO₂ with an oxide layer of 75% Al and 25% Zr", "family": "dipole layers between amorphous silica and largely crystalline hafnia", "design": {"dopant": "Al", "codopant": "Zr", "share": 25}, "added_cations_1e14_per_cm2": {"Al": 5.44, "Zr": 1.81}, "method": "Learned potentials made this structure. NEP89 quenched the two films, and PET-MAD relaxed them, and then, with every mass set to 25 u, melted the middle of the stack at 5000 K, held it at 3200 K for 4.5 ps, cooled it to 1400 K in 9 ps and then to 100 K, and relaxed it. r²SCAN at 500 eV (PAW, Γ point, dipole correction) then relaxed it for up to 12 steps, towards 0.12 eV/Å. Atoms tagged 0 stayed where the potentials put them, and those tagged 2 moved as one body. The undoped stacks' and crystalline oxides' values were calculated beforehand in the DFT code, with the same PAW files. A threshold shift is the vacuum step of a blank, which is the same stack with a layer of HfO₂, less this stack's.", "check_against_measurements": "This method missed its check: for six elements, differences between mean shifts were 0.32 V off, where 0.25 was allowed and predicting no change gives 0.44. That supports a large change's direction, and not its size. The other quantities are unchecked. Measured with Al alone, in other stacks: +40 mV for each 10¹⁴/cm² (Suarez-Segovia et al., IEEE Electron Device Letters), and +0.12 V for 0.56 nm of its oxide (Zheng et al., IEEE Transactions on Electron Devices, 2022). No measured shift was compared for Zr.", "limits": "There is no silicon channel, gate metal or fixed charge, and the layer was put at the interface by hand. The potentials have no explicit long-range electrostatics. PET-MAD's energies favour large dipoles more than r²SCAN's do, so it probably exaggerates differences between layers. The slab's free faces can set its gap. The melt's height is fixed by an assumed volume for each oxide, which the added thickness mostly repeats.", "note": "This is one small glass. Its step scatters from glass to glass by 0.6 to 1.2 V, depending on the layer, so only the mean of many is a prediction. A state's shares are as the DFT code divides it among the atoms, and another division would give other shares.", "zero_of_the_shifts": "The blank only adds HfO₂ to HfO₂, which should shift nothing, yet its vacuum step lies 0.26 ± 0.05 V from that of the stack with no layer, for an unknown cause. So the zero of these shifts is unsure by about that much, and those from the blank were mostly more negative than the measured ones.", "threshold_shift_of_all_cells_V": {"mean": 0.137, "standard_error": 0.077, "cells": 126, "mean_from_the_stack_with_no_layer": 0.397}, "r2SCAN": {"vacuum_step_hafnia_less_silica_eV": -1.77, "slab_gap_eV": 3.778, "highest_filled_state_shares": {"Si": 0.0, "O": 0.95, "Hf": 0.05, "Al": 0.0, "Zr": 0.0}, "lowest_empty_state_shares": {"Si": 0.0, "O": 0.43, "Hf": 0.39, "Al": 0.07, "Zr": 0.11}, "threshold_shift_V": 0.374, "largest_force_left_eV_per_angstrom": 0.115, "dopants": {"Al": {"effective_coordination_number": 3.89, "oxygen_bond_angstrom": 1.769, "share_of_its_oxygens_on_Si": 0.3, "share_of_its_oxygens_on_Hf": 0.6}, "Zr": {"effective_coordination_number": 5.16, "oxygen_bond_angstrom": 2.102, "share_of_its_oxygens_on_Si": 0.36, "share_of_its_oxygens_on_Hf": 0.55}}, "Si_O_Si_bridges": 44, "oxygens_on_one_Si": 8, "O_O_bonds": 0}, "structure_from_the_learned_potentials": {"cell_angstrom": [10.5, 10.5, 29.0], "elements": "Si O O Si O O O O O O O O O O Si O O O O Si O Si O Si O O O Si O O Si O Si Si O O O O O Si O O Si Si Si Si Si O O O O O O Si Si O O O Si Si Si Si O O O O O O Si Si O O O O Hf O O Hf Hf O O Hf O O O O O Hf Hf O O Hf Hf O O Hf O O O O O Hf O O O Hf Hf Hf O O Hf O O O Hf O O O O O O O O Hf O Hf Hf Hf Hf O O O O O O O O Hf Hf Hf Hf O O O O O Al Zr O O O Zr O O Al O O O O Al O Al Al Al O", "tags": "100111110011010010000000101011011001100100010100000110010011110011111001221221222221111112221121211121212221121212221122112211212111221212221111111111111111111111111", "positions_angstrom": [[5.972, 4.532, 9.819], [6.033, 1.217, 6.499], [3.886, 8.082, 8.814], [3.489, 5.11, 11.387], [2.239, 1.845, 13.002], [0.938, 6.617, 12.264], [0.264, 0.159, 9.525], [6.734, 3.079, 9.732], [4.447, 2.524, 8.225], [1.002, 2.716, 5.462], [0.428, 4.113, 12.324], [8.483, 0.852, 10.427], [8.086, 0.843, 8.184], [0.835, 7.84, 14.965], [3.244, 1.565, 8.755], [6.092, 9.52, 8.031], [2.174, 5.07, 10.464], [9.304, 9.105, 8.233], [6.905, 5.936, 6.227], [1.547, 9.244, 6.065], [5.449, 5.414, 8.478], [9.769, 4.477, 8.694], [0.288, 3.91, 7.594], [2.596, 6.413, 6.188], [7.113, 10.112, 12.27], [10.462, 9.365, 5.786], [9.79, 9.229, 11.359], [6.982, 0.121, 7.201], [3.03, 4.548, 12.835], [4.65, 4.254, 10.709], [2.14, 1.703, 6.076], [8.309, 2.904, 11.918], [7.318, 6.179, 12.1], [4.805, 9.402, 9.002], [7.857, 9.764, 6.132], [9.235, 3.122, 9.374], [1.908, 10.161, 11.557], [8.753, 5.523, 8.004], [1.642, 5.239, 5.59], [2.865, 0.992, 11.76], [5.622, 3.816, 6.326], [9.032, 7.354, 6.17], [8.516, 5.862, 6.44], [8.391, 9.038, 12.23], [4.952, 2.414, 6.674], [0.731, 9.519, 10.613], [9.152, 8.893, 6.598], [4.192, 6.049, 6.169], [2.104, 0.169, 5.524], [2.278, 7.878, 5.484], [9.487, 4.816, 5.579], [2.862, 1.796, 10.321], [1.393, 8.177, 9.922], [5.515, 5.344, 6.842], [2.284, 7.912, 8.566], [5.378, 9.401, 10.481], [2.138, 6.531, 7.744], [2.01, 1.713, 7.713], [9.177, 0.069, 9.123], [4.645, 7.201, 12.927], [0.778, 5.35, 11.248], [8.139, 2.469, 10.386], [3.814, 0.082, 8.592], [1.738, 9.137, 7.669], [10.246, 5.372, 10.007], [8.834, 8.884, 13.736], [6.957, 5.479, 10.684], [4.432, 0.635, 12.127], [5.52, 9.923, 11.992], [0.465, 4.179, 6.004], [3.65, 2.209, 5.727], [4.977, 8.762, 12.994], [7.332, 10.021, 23.472], [2.084, 3.01, 23.489], [9.873, 8.208, 19.446], [2.084, 10.015, 23.477], [4.527, 6.507, 23.538], [9.892, 4.771, 19.369], [5.956, 3.01, 21.998], [9.771, 3.014, 23.535], [7.331, 3.018, 23.465], [0.711, 10.016, 22.006], [9.773, 6.517, 23.529], [2.97, 4.103, 18.823], [0.718, 9.739, 19.918], [8.934, 7.385, 16.185], [1.504, 0.424, 17.442], [5.27, 8.228, 19.086], [9.001, 3.593, 16.348], [2.083, 6.517, 23.488], [4.527, 3.005, 23.533], [0.713, 3.017, 22.014], [2.936, 5.812, 19.643], [2.742, 6.264, 17.31], [10.096, 4.765, 21.72], [5.285, 2.692, 16.026], [2.12, 8.263, 21.526], [8.598, 9.52, 18.754], [4.408, 9.385, 17.562], [6.954, 9.307, 16.292], [7.368, 8.265, 21.521], [2.161, 2.374, 18.263], [10.094, 8.266, 21.714], [6.667, 7.098, 18.116], [2.123, 4.768, 21.533], [8.626, 8.266, 23.103], [3.376, 1.258, 23.111], [8.24, 0.097, 17.244], [5.773, 9.999, 19.868], [7.37, 4.773, 21.516], [5.104, 1.333, 19.234], [4.526, 10.008, 23.536], [5.123, 6.257, 19.886], [9.773, 10.016, 23.528], [8.623, 1.265, 23.1], [7.366, 1.266, 21.514], [5.813, 3.133, 19.787], [8.206, 4.137, 18.37], [10.095, 1.268, 21.716], [4.84, 1.258, 21.714], [3.135, 0.8, 19.338], [5.079, 0.904, 15.249], [4.845, 4.762, 21.723], [3.375, 8.257, 23.111], [8.903, 6.494, 19.644], [2.247, 9.549, 18.68], [8.623, 4.765, 23.103], [0.858, 6.552, 16.638], [5.957, 10.011, 22.003], [3.302, 7.874, 19.242], [1.577, 5.435, 15.002], [0.615, 3.124, 19.621], [2.12, 1.27, 21.526], [4.843, 8.259, 21.72], [4.135, 2.147, 17.598], [7.333, 6.516, 23.482], [6.421, 0.979, 17.592], [0.714, 6.516, 22.011], [5.962, 6.512, 22.008], [3.378, 4.758, 23.116], [6.415, 4.938, 18.859], [10.372, 4.96, 17.355], [0.933, 6.278, 19.813], [8.444, 5.449, 12.974], [9.879, 3.438, 14.553], [3.908, 3.84, 15.163], [1.707, 6.77, 13.797], [1.815, 3.504, 14.031], [3.908, 6.688, 11.579], [7.741, 7.675, 11.662], [3.498, 6.97, 14.117], [4.128, 5.751, 15.865], [7.211, 3.24, 15.76], [9.825, 10.209, 15.873], [5.444, 10.247, 16.445], [5.966, 6.277, 13.043], [5.366, 4.638, 17.273], [9.436, 1.813, 17.117], [0.705, 8.177, 17.878], [9.246, 3.916, 12.928], [1.408, 2.546, 16.147], [0.398, 1.071, 16.298], [9.729, 8.582, 15.111], [7.162, 7.508, 16.442], [5.734, 6.828, 15.686]]}, "structure_after_r2SCAN": {"cell_angstrom": [10.5, 10.5, 29.0], "elements": "Si O O Si O O O O O O O O O O Si O O O O Si O Si O Si O O O Si O O Si O Si Si O O O O O Si O O Si Si Si Si Si O O O O O O Si Si O O O Si Si Si Si O O O O O O Si Si O O O O Hf O O Hf Hf O O Hf O O O O O Hf Hf O O Hf Hf O O Hf O O O O O Hf O O O Hf Hf Hf O O Hf O O O Hf O O O O O O O O Hf O Hf Hf Hf Hf O O O O O O O O Hf Hf Hf Hf O O O O O Al Zr O O O Zr O O Al O O O O Al O Al Al Al O", "tags": "100111110011010010000000101011011001100100010100000110010011110011111001221221222221111112221121211121212221121212221122112211212111221212221111111111111111111111111", "positions_angstrom": [[6.005, 4.494, 9.776], [6.033, 1.217, 6.499], [3.886, 8.082, 8.814], [3.53, 5.077, 11.327], [2.273, 1.759, 12.975], [1.01, 6.549, 12.201], [0.273, 0.147, 9.523], [6.742, 3.028, 9.682], [4.447, 2.524, 8.225], [1.002, 2.716, 5.462], [0.476, 4.039, 12.2], [8.501, 0.827, 10.419], [8.086, 0.843, 8.184], [0.941, 7.7, 14.839], [3.244, 1.565, 8.755], [6.092, 9.52, 8.031], [2.236, 5.034, 10.373], [9.304, 9.105, 8.233], [6.905, 5.936, 6.227], [1.547, 9.244, 6.065], [5.449, 5.414, 8.478], [9.769, 4.477, 8.694], [0.288, 3.91, 7.594], [2.596, 6.413, 6.188], [7.152, 10.066, 12.266], [10.462, 9.365, 5.786], [9.848, 9.24, 11.408], [6.982, 0.121, 7.201], [3.036, 4.535, 12.768], [4.717, 4.215, 10.71], [2.14, 1.703, 6.076], [8.289, 2.881, 11.9], [7.408, 6.169, 11.975], [4.805, 9.402, 9.002], [7.857, 9.764, 6.132], [9.246, 3.124, 9.386], [1.966, 10.117, 11.511], [8.753, 5.523, 8.004], [1.642, 5.239, 5.59], [2.91, 0.947, 11.719], [5.622, 3.816, 6.326], [9.032, 7.354, 6.17], [8.516, 5.862, 6.44], [8.412, 8.977, 12.186], [4.952, 2.414, 6.674], [0.752, 9.504, 10.597], [9.152, 8.893, 6.598], [4.192, 6.049, 6.169], [2.104, 0.169, 5.524], [2.278, 7.878, 5.484], [9.487, 4.816, 5.579], [2.869, 1.798, 10.319], [1.382, 8.15, 9.914], [5.515, 5.344, 6.842], [2.284, 7.912, 8.566], [5.406, 9.371, 10.471], [2.138, 6.531, 7.744], [2.01, 1.713, 7.713], [9.189, 0.064, 9.103], [4.727, 7.156, 12.853], [0.844, 5.303, 11.171], [8.141, 2.443, 10.365], [3.814, 0.082, 8.592], [1.738, 9.137, 7.669], [10.282, 5.383, 9.969], [8.784, 8.659, 13.691], [7.044, 5.418, 10.595], [4.476, 0.612, 12.087], [5.558, 9.895, 11.977], [0.465, 4.179, 6.004], [3.65, 2.209, 5.727], [5.009, 8.726, 12.967], [7.513, 9.815, 23.304], [2.265, 2.804, 23.321], [10.018, 8.03, 19.315], [2.265, 9.808, 23.309], [4.708, 6.301, 23.37], [10.017, 4.584, 19.238], [6.138, 2.804, 21.83], [9.952, 2.808, 23.367], [7.512, 2.811, 23.297], [0.892, 9.809, 21.837], [9.954, 6.311, 23.361], [3.101, 3.915, 18.641], [0.884, 9.557, 19.762], [9.09, 7.166, 16.071], [1.627, 0.256, 17.248], [5.412, 8.045, 18.906], [9.094, 3.445, 16.236], [2.265, 6.311, 23.32], [4.709, 2.798, 23.365], [0.894, 2.81, 21.846], [3.068, 5.655, 19.403], [2.843, 6.088, 17.203], [10.278, 4.558, 21.552], [5.397, 2.52, 15.82], [2.301, 8.056, 21.358], [8.748, 9.344, 18.617], [4.575, 9.229, 17.393], [7.111, 9.099, 16.16], [7.549, 8.058, 21.352], [2.29, 2.198, 18.074], [10.276, 8.06, 21.546], [6.821, 6.892, 17.974], [2.304, 4.561, 21.364], [8.807, 8.059, 22.934], [3.557, 1.051, 22.943], [8.379, -0.094, 17.104], [5.913, 9.804, 19.702], [7.551, 4.566, 21.348], [5.232, 1.128, 19.038], [4.708, 9.801, 23.368], [5.234, 6.062, 19.708], [9.954, 9.809, 23.36], [8.804, 1.059, 22.932], [7.548, 1.059, 21.346], [5.95, 2.918, 19.614], [8.321, 3.978, 18.217], [10.277, 1.062, 21.548], [5.021, 1.052, 21.546], [3.257, 0.634, 19.152], [5.256, 0.723, 15.061], [5.026, 4.555, 21.555], [3.557, 8.051, 22.943], [9.065, 6.318, 19.513], [2.374, 9.382, 18.49], [8.804, 4.558, 22.935], [0.934, 6.397, 16.508], [6.139, 9.804, 21.835], [3.449, 7.729, 19.068], [1.716, 5.321, 14.92], [0.751, 2.931, 19.459], [2.301, 1.063, 21.358], [5.025, 8.052, 21.552], [4.266, 1.963, 17.403], [7.514, 6.31, 23.314], [6.558, 0.794, 17.417], [0.895, 6.309, 21.843], [6.144, 6.305, 21.84], [3.56, 4.552, 22.948], [6.506, 4.729, 18.695], [10.506, 4.785, 17.235], [1.077, 6.086, 19.658], [8.551, 5.462, 12.849], [9.984, 3.411, 14.43], [4.006, 3.68, 15.008], [1.843, 6.64, 13.696], [1.814, 3.413, 13.942], [3.958, 6.655, 11.518], [7.787, 7.664, 11.486], [3.612, 6.873, 14.057], [4.23, 5.576, 15.737], [7.319, 3.124, 15.599], [9.944, 10.017, 15.725], [5.611, 10.064, 16.258], [6.067, 6.265, 12.928], [5.465, 4.442, 17.117], [9.532, 1.639, 16.921], [0.84, 8.012, 17.74], [9.299, 3.9, 12.827], [1.479, 2.398, 15.989], [0.5, 0.901, 16.127], [9.823, 8.392, 14.975], [7.304, 7.299, 16.299], [5.855, 6.63, 15.575]]}, "run_times": ["melt and quench of 2 cells with the learned potential PET-MAD, 64 runs (165 atoms): 2,112 to 6,407 s each on 4 vCPUs (AMD EPYC, Intel Xeon).", "r²SCAN relaxation, 128 runs (165 atoms): 99 to 1,020 s each on 16 vCPUs (AMD EPYC, Intel Xeon).", "HSE06 single point, 3 runs (165 atoms): 383 to 416 s each on 16 vCPUs (AMD EPYC)."]}